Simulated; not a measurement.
{"formula": "TbCo2Ge2", "space_group": "I4/mmm", "property": "plasma frequency and Fermi velocity", "method": {"name": "r²SCAN", "program": "Our DFT code and BoltzTraP2 26.3.1", "known_error": "In our tests on 28 metals, its plasma frequencies missed the measured ones by 13% in the median and were mostly too high, most of all in the magnets Fe and FeSn, at 1.7 and 2.6 times the measured."}, "notes": ["BoltzTraP2 interpolated the bands from 558 irreducible k-points. The sums over the Fermi surface are at 300 K, without spin–orbit coupling, averaged over magnetic domains. The plasma frequency is Drude's, unscreened. All electrons are taken to have one mean free path λ, which isn't calculated. Correlations that make electrons heavier are left out.", "These are the figures of the magnetic order that is given, and can change much with that order.", "The remaining notes are on the crystal's structure and ground state.", "Tb is calculated as trivalent, with its 4f electrons held in the core, so their moment and levels are left out. Its PAW file is pslibrary's, regenerated with an added f projector that was set by agreement with VASP.", "r²SCAN can give a metal moments that are too large, or that the real one lacks, and can choose the wrong order."], "caution": "The crystal's structure or ground state is in some doubt; see the notes after the results.", "structure": {"cell": {"a": 4.008, "c": 9.843}, "sites": [["Tb", "2a", 0, 0, 0], ["Co", "4d", 0, 0.5, 0.25], ["Ge", "4e", 0, 0, 0.3693]], "relaxed_in": "r²SCAN", "starting_structure": "a measured one from the Crystallography Open Database"}, "values": {"plasma_frequency_eV": 3.48, "rms_fermi_velocity_1e5_m_per_s": 3.85, "resistivity_times_mean_free_path_1e-16_ohm_m2": 16.5, "lowest_plasma_frequency_eV": 3.13, "highest_plasma_frequency_eV": 4.09, "resistivity_times_mean_free_path_along_best_axis_1e-16_ohm_m2": 12.7, "resistivity_times_mean_free_path_along_worst_axis_1e-16_ohm_m2": 19.5}, "ground_state": {"method": "r²SCAN", "program": "our DFT code", "energy_above_hull_meV_per_atom": 0, "magnetic_order_without_4f_moments": "antiferromagnetic"}, "notes_on_the_results": {"notes": ["The plasma frequency is 3.13 eV in the ab plane and 4.09 along c, with a root mean square of 3.48. On their own k-mesh, these sums have 0.49 states per eV and atom at the Fermi level.", "The resistivity times λ is 19.5 × 10⁻¹⁶ Ω m² in the ab plane and 12.7 along c, with a harmonic mean of 16.5.", "The remaining notes are on the crystal's structure and ground state.", "In its magnetic order, a distortion strains the crystal by up to 1.1%, which is averaged out in the structure that is given."]}, "run_times": {"this_property": ["Our DFT code, r²SCAN single point with band energies, 5 runs (10 atoms, 600 k-points, spin-polarised): from 22 s (bands at 98 k-points) to 71 s (bands at 236 k-points) on 16 vCPUs, summing to 3.4 min.", "BoltzTraP2, band interpolation and Boltzmann transport, 3 runs (10 atoms, 12 bands): from 5 s (236 irreducible k-points) to 7 s (558 irreducible k-points) on 4 vCPUs (Intel Xeon), summing to 18 s.", "Together these used 56 vCPU-minutes."]}}